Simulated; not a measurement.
{"fragment": "HBr", "formula": "HBr", "covered_by": "Br*, 10 in the cell, or 8.6 a nm²", "face": "Al₃Sc(111)", "about": "Part of a network of reactions for the thermal atomic layer deposition of Al3Sc on itself. The slab was cut from the crystal at rev-vdW-DF2's lattice (a = 4.094 Å), and is 7.3 Å thick, with its lowest 50% of atoms held and Al and Sc outermost. In rev-vdW-DF2 it had the lowest surface energy of 9 endings of 5 low-index faces that aren't polar, each in its smallest cell, at chemical potentials midway between those of the film's equilibria with its two neighbouring solids. In rev-vdW-DF2's tests of this slab with Cl, CO and an adatom, a finer k-mesh than the energies' moved an energy of adsorption by up to 0.03 eV (2.3%), a wider cell (where the site was the same) by 0.04 eV (2.8%), and more held layers by 0.11 eV (7.6%), where the percentages are of those energies' mean size.", "method": "Plane-wave PAW DFT in our DFT code. rev-vdW-DF2 made the structures and vibrations, from starts that learned potentials proposed, and r²SCAN+rVV10, optB88-vdW and RPBE are single points on those structures. optB88-vdW is close kin to rev-vdW-DF2, so their agreement shows little. RPBE has no dispersion, so it binds large fragments too weakly, to the slab and to each other. A star marks what is adsorbed. Energies are electronic, with no zero-point energy unless they say so. PET-MAD ran with D3 dispersion. The slab is Al48Sc16, with its lowest 32 atoms held, in a cell of 1.16 nm² by 25 Å, with a dipole correction. Its k-mesh is 2×2 shifted for structures and 3×3 shifted for energies, which are extrapolated from a Gaussian smearing of 0.2 eV. Each energy had a search for lower electronic states. rev-vdW-DF2's also tested for a magnet, and the other methods have spin only where it found one. In a bond or a structure the slab's atoms are marked (s) and the layer's (l), and z is from the slab's highest atom under the layer alone. Atoms count as bonded within 1.22 times the sum of their covalent radii plus 0.1 Å, and hollows of different stacking aren't told apart. Wavenumbers are with the slab held still, so by the reduced mass the stretch of a bond to one of its atoms is too low, by up to about half where that atom is much the lighter. The layer is held still too, so the stretch of a heavy atom's bond to one of its light atoms can be several times too low. The layer's copies are spectators, and whatever the equation names is added to them. Every structure has that same count, which stay whole on the slab but are arranged anew, and its energy is taken against the layer alone, as its own search arranged it, which needn't be the lowest way. What is added can squeeze the spectators into the rest of a small cell, which can cost more than on a wide face at this coverage. Only a metal atom that is added, bare or in a complex, may bond to spectators, and not if one of its ligands is their like. Any other bond to one counts as another species, and so as another step. Whether such a layer would form, or last at a process's temperature, isn't tested here.", "the_layer_alone_in_rev-vdW-DF2": {"copies_by_their_bonds": {"Br to 1 Al and 1 Sc": 10}}, "known_errors": ["Against 9 binding energies of H, O and small molecules on Ru, Rh and Ir, derived from measurements, the mean absolute error was 0.33 eV (29% of the mean size) in rev-vdW-DF2, 0.49 (43%) in r²SCAN+rVV10, 0.33 (29%) in optB88-vdW and 0.29 (25%) in RPBE. In rev-vdW-DF2, all of them were too strong. RPBE's error is mostly that of NH₃ and two alkanes, which it binds too weakly or not at all. In rev-vdW-DF2, 7 differences between them of over 0.2 eV (0.61 on average) were 25% off, and 100% had the right sign. So rev-vdW-DF2 missed our pass mark (0.2 eV and 25%, with differences under 50% off and 85% right in sign). Trends between faces are barely tested. No measured case had a halogen, a precursor or a large ligand, or was on Mo or a compound.", "That check is of clean faces. Among spectators only two values were checked, water's binding among O on Ru and CO's barrier to burning among O on Rh (with 0.44 of a layer, against the measured 0.5), and the mean absolute error was 0.18 eV (20% of the mean size) in rev-vdW-DF2, 0.33 (37%) in r²SCAN+rVV10, 0.18 (21%) in optB88-vdW and 0.27 (30%) in RPBE. These are too few for a pass.", "A lower arrangement may exist. A fragment that is no step's reactant has seldom had such a start.", "Of 161 random states and tops on covered faces, a search twice as long from another seed found one lower by over 0.1 eV for 29 (18%), by 1.12 eV at most, and only a higher one for 25. It found one for 1 of the 2 that had none.", "In 14 random cases with no spin in the narrower cells, VASP's r²SCAN+rVV10 gave the saddles' heights over their two ends within 0.008 eV of this program's on average (1.0% of their mean size), and 0.04 eV at worst."], "search": "The learned potential PET-MAD relaxed 64 starts, and then 32 changes to the lowest. Some were set aside, as it broke up (5 starts); it left the surface (1 start); a spectator rose out of contact with the slab (1 start). Another learned potential relaxed the lowest again. DFT relaxed 5 of the proposed structures.", "reaction": "HBr(g) → HBr*", "its_energy_eV": {"covered": {"rev-vdW-DF2": -0.21, "r²SCAN+rVV10": -0.22, "optB88-vdW": -0.26, "RPBE": 0.08, "range": "0.34 eV, 177% of their mean size (0.05 eV without RPBE)", "signs": "differ, but only by RPBE's"}, "clean": {"rev-vdW-DF2": -0.41, "r²SCAN+rVV10": -0.42, "optB88-vdW": -0.43, "RPBE": -0.03}}, "rise_from_the_clean_face_eV": {"rev-vdW-DF2": 0.2, "r²SCAN+rVV10": 0.2, "optB88-vdW": 0.17, "RPBE": 0.11, "range": "0.09 eV, 53% of their mean size (0.03 eV without RPBE)", "signs": "agree"}, "in_rev-vdW-DF2": {"bonded": "it lies clear of the slab", "bonded_on_the_clean_face": "Br to 1 Sc", "bonds_to_the_slab_Å": "none, and the nearest contact is 4.19 Å", "own_bonds_Å": {"Br1–H2": 1.44}, "bader_charge_e": -0.02, "bader_charges_e": {"Br1": -0.15, "H2": 0.13}, "work_function_eV": {"the_layer_alone": 4.9, "with_it": 5.12}, "wavenumbers_cm-1": "19 26 38 186 213 2405", "to_the_nearest_spectators_Å": ["H2–Br(l) 2.62", "Br1–Br(l) 3.92", "Br1–Br(l) 4.00"], "structure_Å": "Br1 0.00 0.00 4.90; H2 -0.75 -0.29 3.70; Br(l) -2.59 -1.03 1.98; Br(l) 1.29 2.30 2.00; Br(l) 0.33 -2.70 1.96"}, "notes": ["HBr* is bound differently on the clean face (Br to 1 Sc), so the two faces' values are of unlike states."], "doubts": ["Some of these results are doubtful; see the notes after them."], "notes_on_the_results": {"doubts": ["In rev-vdW-DF2 1 of 3 starts of HBr* on the clean face didn't stay as they were. The lowest of those became Br* + H*, 1.84 eV below the given state, which may be short-lived."]}, "run_times": ["a search for a fragment's layers with the learned potential PET-MAD (80 atoms): 1,519 s on 16 vCPUs (AMD EPYC).", "anneals by molecular dynamics, and relaxations with a learned potential, and not DFT (74 atoms): 79 s on one shared H100.", "relaxations with a learned potential, and not DFT, 2 runs (74 to 76 atoms): 1 to 2 s each on one shared H100.", "rev-vdW-DF2 relaxation of a slab in our DFT code, 9 runs (74 to 76 atoms): 36 to 118 s each on 16 vCPUs (AMD EPYC, Intel Xeon).", "rev-vdW-DF2 single point on a slab in our DFT code, with a search for lower electronic states, 4 runs (74 to 76 atoms): 49 to 533 s each on 16 vCPUs (AMD EPYC, Intel Xeon).", "a search for a fragment's poses with the learned potential PET-MAD (66 atoms): 178 s on 16 vCPUs (AMD EPYC).", "a search for a fragment's poses among spectators with the learned potential PET-MAD (76 atoms): 410 s on 16 vCPUs (Intel Xeon).", "r²SCAN+rVV10 single point on a slab in our DFT code, with a search for lower electronic states, 2 runs (74 to 76 atoms): 121 to 253 s each on 16 vCPUs (Intel Xeon).", "optB88-vdW single point on a slab in our DFT code, with a search for lower electronic states, 2 runs (74 to 76 atoms): 22 to 23 s each on 16 vCPUs (AMD EPYC).", "RPBE single point on a slab in our DFT code, with a search for lower electronic states, 2 runs (74 to 76 atoms): 16 to 23 s each on 16 vCPUs (AMD EPYC).", "rev-vdW-DF2 force constants of an adsorbate by finite differences in our DFT code (76 atoms): 101 s on 16 vCPUs (AMD EPYC)."]}